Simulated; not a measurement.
{"material": "amorphous SiO₂/largely crystalline HfO₂ with an oxide layer of 75% Ca and 25% P", "family": "dipole layers between amorphous silica and largely crystalline hafnia", "design": {"dopant": "P", "codopant": "Ca", "share": 75}, "added_cations_1e14_per_cm2": {"Ca": 5.44, "P": 1.81}, "method": "Learned potentials made this structure. NEP89 quenched the two films, and PET-MAD relaxed them, and then, with every mass set to 25 u, melted the middle of the stack at 5000 K, held it at 3200 K for 4.5 ps, cooled it to 1400 K in 9 ps and then to 100 K, and relaxed it. r²SCAN at 500 eV (PAW, Γ point, dipole correction) then relaxed it for up to 12 steps, towards 0.12 eV/Å. Atoms tagged 0 stayed where the potentials put them, and those tagged 2 moved as one body. The undoped stacks' and crystalline oxides' values were calculated beforehand in the DFT code, with the same PAW files. A threshold shift is the vacuum step of a blank, which is the same stack with a layer of HfO₂, less this stack's. In trials with P alone, no chain of bonds joined the silica to the hafnia in 3 of 16 cells. The shift of such a cell is that of two separate faces with the oxide between them, and not of a bonded gate stack.", "check_against_measurements": "This method missed its check: for six elements, differences between mean shifts were 0.32 V off, where 0.25 was allowed and predicting no change gives 0.44. That supports a large change's direction, and not its size. The other quantities are unchecked. No measured shift was compared for Ca. No measured shift was compared for P.", "limits": "There is no silicon channel, gate metal or fixed charge, and the layer was put at the interface by hand. The potentials have no explicit long-range electrostatics. PET-MAD's energies favour large dipoles more than r²SCAN's do, so it probably exaggerates differences between layers. The slab's free faces can set its gap. The melt's height is fixed by an assumed volume for each oxide, which the added thickness mostly repeats.", "note": "This is one small glass. Its step scatters from glass to glass by 0.6 to 1.2 V, depending on the layer, so only the mean of many is a prediction. A state's shares are as the DFT code divides it among the atoms, and another division would give other shares.", "zero_of_the_shifts": "The blank only adds HfO₂ to HfO₂, which should shift nothing, yet its vacuum step lies 0.26 ± 0.05 V from that of the stack with no layer, for an unknown cause. So the zero of these shifts is unsure by about that much, and those from the blank were mostly more negative than the measured ones.", "threshold_shift_of_all_cells_V": {"mean": -0.69, "standard_error": 0.088, "cells": 128, "mean_from_the_stack_with_no_layer": -0.425}, "r2SCAN": {"vacuum_step_hafnia_less_silica_eV": -0.103, "slab_gap_eV": 3.369, "highest_filled_state_shares": {"O": 0.93, "Si": 0.0, "Hf": 0.05, "Ca": 0.02, "P": 0.0}, "lowest_empty_state_shares": {"O": 0.55, "Si": 0.4, "Hf": 0.0, "Ca": 0.04, "P": 0.0}, "threshold_shift_V": -0.813, "largest_force_left_eV_per_angstrom": 0.104, "dopants": {"Ca": {"effective_coordination_number": 4.34, "oxygen_bond_angstrom": 2.309, "share_of_its_oxygens_on_Si": 0.37, "share_of_its_oxygens_on_Hf": 0.67}, "P": {"effective_coordination_number": 3.93, "oxygen_bond_angstrom": 1.54, "share_of_its_oxygens_on_Si": 0.12, "share_of_its_oxygens_on_Hf": 0.5}}, "Si_O_Si_bridges": 42, "oxygens_on_one_Si": 12, "O_O_bonds": 0}, "structure_from_the_learned_potentials": {"cell_angstrom": [10.5, 10.5, 30.0], "elements": "O O O O O O O O O O Si O O Si O Si O Si Si Si O O Si O Si Si O O O O O O O O O Si Si Si Si O O O O Si Si Si Si O O O O O O Si O Si Si Si O Si Si O O O Si O O O O O O O O O Hf O O Hf O O O O Hf Hf O Hf Hf O O O O O O O Hf Hf Hf O O O Hf O O O O Hf O O O O O Hf Hf O O O O Hf O O O Hf Hf O O Hf Hf O O O Hf O Hf O O Hf Hf O Hf O Hf O O O Ca O O O Ca O O O Ca O Ca O P Ca O O P O Ca", "tags": "1111110101100110011011001100011111101000000011001010110101000101010000002122121222221111211211111221122111122212122222112121221122222111112122111111111111111111111", "positions_angstrom": [[0.432, 5.321, 11.008], [1.806, 7.064, 12.477], [9.346, 9.766, 11.122], [1.245, 0.399, 10.362], [10.476, 5.892, 14.037], [8.21, 4.114, 14.28], [4.453, 9.65, 7.181], [1.495, 7.851, 14.959], [8.537, 1.467, 6.733], [5.382, 7.581, 11.237], [1.958, 5.67, 11.626], [7.376, 3.233, 5.42], [0.946, 4.693, 7.422], [2.688, 7.631, 16.068], [5.84, 10.387, 10.886], [6.876, 3.673, 9.343], [5.668, 2.308, 6.945], [2.48, 2.802, 15.961], [1.068, 2.022, 10.616], [7.638, 4.477, 6.461], [7.945, 4.487, 10.513], [6.916, 2.142, 9.969], [7.037, 1.801, 6.205], [3.736, 7.984, 9.24], [0.667, 7.269, 13.678], [10.335, 10.244, 9.938], [4.227, 7.091, 6.834], [0.634, 2.072, 7.013], [2.06, 8.692, 7.315], [8.877, 6.968, 11.194], [2.326, 4.54, 12.736], [3.376, 5.898, 10.69], [10.014, 8.31, 13.164], [10.09, 2.36, 11.042], [6.421, 2.524, 13.791], [10.15, 5.696, 7.445], [8.93, 8.423, 11.958], [1.544, 3.213, 7.751], [5.978, 0.838, 9.592], [6.539, 0.26, 5.828], [0.088, 8.867, 9.147], [5.784, 6.479, 8.81], [7.687, 3.846, 7.959], [4.573, 2.698, 8.071], [4.639, 9.823, 16.915], [4.584, 6.865, 9.994], [0.469, 8.68, 7.565], [9.09, 5.178, 6.32], [4.901, 9.359, 13.082], [5.279, 3.87, 8.985], [6.484, 6.464, 17.051], [10.352, 9.984, 6.789], [2.132, 2.21, 11.836], [5.876, 9.081, 11.869], [9.738, 0.863, 8.92], [1.759, 3.04, 13.171], [5.798, 6.813, 7.203], [9.342, 5.584, 10.493], [4.536, 1.378, 9.026], [9.944, 0.983, 7.319], [3.575, 8.362, 7.651], [7.402, 8.777, 12.352], [6.461, 5.6, 6.374], [1.983, 7.405, 17.488], [6.073, 9.755, 7.044], [3.723, 6.4, 15.734], [9.519, 5.755, 8.938], [6.605, 8.215, 6.892], [3.15, 3.108, 7.41], [6.627, 10.364, 8.46], [1.504, 2.949, 9.338], [10.481, 7.232, 7.048], [4.617, 1.347, 22.763], [2.979, 5.205, 20.836], [1.115, 8.068, 24.153], [1.112, 9.322, 22.569], [6.634, 3.578, 16.192], [6.363, 5.484, 23.052], [2.862, 2.637, 20.674], [1.117, 6.597, 22.765], [6.363, 4.109, 24.523], [8.111, 9.324, 22.57], [9.864, 5.485, 23.052], [4.616, 2.817, 24.154], [4.024, 10.185, 18.366], [1.329, 3.933, 20.55], [9.974, 1.304, 18.224], [8.431, 0.065, 18.53], [8.114, 6.6, 22.762], [6.506, 0.014, 20.817], [8.705, 2.631, 19.167], [1.117, 4.071, 22.573], [4.573, 7.336, 19.109], [7.049, 7.965, 20.007], [10.133, 4.334, 15.234], [0.941, 9.37, 20.422], [2.719, 1.246, 19.027], [2.866, 1.669, 24.58], [2.864, 4.11, 24.531], [8.039, 5.152, 18.942], [7.894, 3.866, 20.543], [9.86, 1.67, 24.58], [2.866, 6.92, 24.58], [6.26, 5.24, 20.882], [9.873, 0.137, 20.993], [2.795, 6.509, 19.19], [9.878, 8.281, 19.764], [6.364, 9.36, 24.528], [8.115, 1.352, 22.754], [4.614, 6.599, 22.761], [2.703, 0.052, 20.77], [9.862, 0.234, 23.053], [4.602, 3.638, 20.299], [6.363, 6.918, 24.579], [9.864, 6.92, 24.578], [4.62, 9.323, 22.568], [4.611, 4.072, 22.571], [2.864, 0.234, 23.052], [2.245, 7.859, 20.383], [0.941, 10.41, 18.648], [1.113, 1.347, 22.769], [6.349, 6.402, 19.19], [4.616, 8.068, 24.152], [9.762, 2.856, 16.839], [2.865, 9.361, 24.521], [8.114, 2.818, 24.149], [5.014, 4.924, 16.506], [4.747, 4.892, 18.555], [8.114, 4.076, 22.567], [6.369, 1.667, 24.577], [8.113, 8.069, 24.154], [9.863, 4.112, 24.524], [6.367, 0.232, 23.052], [6.323, 2.68, 20.483], [1.498, 4.066, 15.857], [9.829, 4.347, 18.315], [8.212, 9.546, 20.317], [9.875, 4.569, 20.776], [1.114, 2.82, 24.157], [2.093, 1.658, 17.006], [2.865, 5.482, 23.057], [9.859, 9.362, 24.525], [1.16, 5.158, 18.901], [4.411, 2.272, 18.808], [10.146, 7.725, 17.591], [2.64, 2.28, 14.347], [9.764, 5.579, 16.801], [5.95, 8.84, 17.231], [8.582, 2.718, 12.409], [0.766, 2.534, 19.205], [3.955, 3.371, 16.21], [6.368, 7.805, 14.948], [6.435, 1.361, 18.566], [5.767, 4.94, 14.409], [4.707, 0.933, 14.128], [3.573, 8.994, 15.979], [6.751, 3.75, 14.658], [4.658, 9.182, 20.344], [0.209, 3.068, 13.636], [8.272, 8.2, 16.583], [6.838, 7.862, 16.362], [5.236, 0.59, 16.182], [4.764, 7.053, 13.721]]}, "structure_after_r2SCAN": {"cell_angstrom": [10.5, 10.5, 30.0], "elements": "O O O O O O O O O O Si O O Si O Si O Si Si Si O O Si O Si Si O O O O O O O O O Si Si Si Si O O O O Si Si Si Si O O O O O O Si O Si Si Si O Si Si O O O Si O O O O O O O O O Hf O O Hf O O O O Hf Hf O Hf Hf O O O O O O O Hf Hf Hf O O O Hf O O O O Hf O O O O O Hf Hf O O O O Hf O O O Hf Hf O O Hf Hf O O O Hf O Hf O O Hf Hf O Hf O Hf O O O Ca O O O Ca O O O Ca O Ca O P Ca O O P O Ca", "tags": "1111110101100110011011001100011111101000000011001010110101000101010000002122121222221111211211111221122111122212122222112121221122222111112122111111111111111111111", "positions_angstrom": [[0.39, 5.343, 11.001], [1.724, 7.159, 12.384], [9.182, 9.748, 11.021], [1.116, 0.444, 10.482], [10.398, 6.045, 14.016], [8.056, 4.288, 14.239], [4.453, 9.65, 7.181], [1.48, 8.042, 14.816], [8.537, 1.467, 6.733], [5.334, 7.602, 11.239], [1.903, 5.732, 11.61], [7.376, 3.233, 5.42], [0.946, 4.693, 7.422], [2.538, 7.869, 16.052], [5.85, 10.404, 10.884], [6.876, 3.673, 9.343], [5.668, 2.308, 6.945], [2.338, 3.043, 15.981], [0.959, 2.091, 10.639], [7.638, 4.477, 6.461], [7.89, 4.52, 10.49], [6.916, 2.14, 9.943], [7.037, 1.801, 6.205], [3.736, 7.984, 9.24], [0.613, 7.393, 13.607], [10.277, 10.233, 9.949], [4.227, 7.091, 6.834], [0.634, 2.072, 7.013], [2.06, 8.692, 7.315], [8.812, 6.968, 11.186], [2.246, 4.648, 12.766], [3.333, 5.907, 10.669], [9.96, 8.428, 13.084], [9.977, 2.496, 10.994], [6.236, 2.73, 13.795], [10.15, 5.696, 7.445], [8.83, 8.434, 11.926], [1.544, 3.213, 7.751], [5.978, 0.838, 9.592], [6.539, 0.26, 5.828], [0.088, 8.867, 9.147], [5.784, 6.479, 8.81], [7.687, 3.846, 7.959], [4.573, 2.698, 8.071], [4.421, 10.155, 16.93], [4.564, 6.86, 10.003], [0.469, 8.68, 7.565], [9.09, 5.178, 6.32], [4.78, 9.441, 13.018], [5.279, 3.87, 8.985], [6.278, 6.811, 17.09], [10.352, 9.984, 6.789], [1.985, 2.316, 11.884], [5.81, 9.108, 11.87], [9.738, 0.863, 8.92], [1.612, 3.182, 13.203], [5.798, 6.813, 7.203], [9.303, 5.588, 10.491], [4.536, 1.378, 9.026], [9.944, 0.983, 7.319], [3.575, 8.362, 7.651], [7.317, 8.762, 12.382], [6.461, 5.6, 6.374], [1.731, 7.637, 17.417], [6.073, 9.755, 7.044], [3.61, 6.66, 15.77], [9.519, 5.755, 8.938], [6.605, 8.215, 6.892], [3.15, 3.108, 7.41], [6.627, 10.364, 8.46], [1.504, 2.949, 9.338], [10.481, 7.232, 7.048], [4.336, 1.714, 22.801], [2.707, 5.561, 20.839], [0.834, 8.435, 24.191], [0.832, 9.689, 22.607], [6.486, 3.853, 16.171], [6.083, 5.85, 23.09], [2.568, 2.991, 20.705], [0.836, 6.963, 22.803], [6.082, 4.475, 24.56], [7.83, 9.691, 22.608], [9.584, 5.852, 23.09], [4.336, 3.183, 24.192], [3.853, 10.561, 18.394], [1.042, 4.295, 20.582], [9.658, 1.602, 18.319], [8.121, 0.373, 18.611], [7.833, 6.966, 22.8], [6.219, 0.358, 20.842], [8.383, 2.974, 19.199], [0.837, 4.437, 22.611], [4.298, 7.674, 19.096], [6.748, 8.295, 20.087], [9.948, 4.536, 15.256], [0.668, 9.73, 20.469], [2.472, 1.595, 19.065], [2.586, 2.035, 24.618], [2.583, 4.476, 24.569], [7.796, 5.518, 18.972], [7.615, 4.238, 20.586], [9.579, 2.037, 24.618], [2.586, 7.287, 24.618], [5.984, 5.602, 20.913], [9.594, 0.509, 21.016], [2.529, 6.834, 19.172], [9.598, 8.624, 19.834], [6.083, 9.727, 24.566], [7.834, 1.718, 22.792], [4.334, 6.965, 22.799], [2.437, 0.387, 20.801], [9.581, 0.601, 23.091], [4.326, 3.992, 20.365], [6.082, 7.284, 24.617], [9.584, 7.286, 24.616], [4.34, 9.69, 22.606], [4.331, 4.438, 22.609], [2.583, 0.601, 23.09], [1.94, 8.2, 20.315], [0.673, 10.767, 18.698], [0.833, 1.713, 22.807], [6.081, 6.748, 19.218], [4.335, 8.435, 24.19], [9.532, 3.091, 16.864], [2.584, 9.728, 24.559], [7.834, 3.185, 24.187], [4.885, 5.183, 16.554], [4.554, 5.211, 18.572], [7.834, 4.443, 22.605], [6.088, 2.034, 24.615], [7.833, 8.435, 24.192], [9.582, 4.478, 24.562], [6.086, 0.598, 23.09], [6.042, 3.045, 20.602], [1.309, 4.268, 15.834], [9.55, 4.618, 18.336], [7.937, 9.856, 20.39], [9.59, 4.892, 20.821], [0.834, 3.186, 24.195], [1.944, 1.943, 17.057], [2.585, 5.848, 23.095], [9.579, 9.728, 24.563], [0.829, 5.538, 18.937], [4.152, 2.643, 18.872], [9.899, 7.916, 17.708], [2.493, 2.453, 14.394], [9.527, 5.798, 16.764], [5.766, 9.207, 17.244], [8.523, 2.796, 12.48], [0.46, 2.913, 19.222], [3.776, 3.691, 16.225], [6.199, 8.131, 14.98], [6.142, 1.63, 18.795], [5.627, 5.17, 14.364], [4.519, 1.081, 14.027], [3.364, 9.264, 16.048], [6.584, 3.971, 14.631], [4.37, 9.489, 20.39], [0.052, 3.218, 13.634], [8.087, 8.522, 16.641], [6.648, 8.204, 16.399], [4.938, 0.889, 16.093], [4.649, 7.21, 13.763]]}, "run_times": ["melt and quench of 2 cells with the learned potential PET-MAD, 64 runs (163 atoms): 2,156 to 5,299 s each on 4 vCPUs (AMD EPYC, Intel Xeon).", "r²SCAN relaxation, 128 runs (163 atoms): 114 to 1,486 s each on 16 vCPUs (AMD EPYC, Intel Xeon).", "HSE06 single point, 4 runs (163 atoms): 415 to 686 s each on 16 vCPUs (AMD EPYC, Intel Xeon)."]}